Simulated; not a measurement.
{"formula": "Mn3Cr3Sb2O16", "space_group": "Cm", "property": "effective masses", "method": {"name": "r²SCAN+U without spin–orbit coupling or phonons, as the bare bands' conductivity masses, averaged over each edge's carriers at 300 K", "program": "The DFT code and BoltzTraP2 26.3.1", "known_error": "Our tests don't cover masses that fail their checks, or that are from a gap under 0.1 eV."}, "notes": ["Carrier masses, by BoltzTraP2 on the DFT code's bands in r²SCAN+U without spin–orbit coupling, whose gap is 0.09 eV. They are averaged over the carriers in all of a band edge's valleys at 300 K, with one relaxation time. Below, k is in the reciprocal axes of the conventional cell. The figures in these notes are only a guide, and aren't given as values.", "Values are capped at 50 mₑ. A heavier mass is only rough, and the interpolation's noise can make it far too light.", "These masses can depend strongly on the U, and with the same U two codes differed by a quarter in one of our tests. Real carriers in such a crystal may hop as small polarons, which are left out.", "The remaining notes are on the crystal's structure and ground state.", "In our tests on oxides, the gap in r²SCAN with a U missed measured ones by 0.5 eV on average, and was about as often too wide as too narrow.", "r²SCAN+U can choose the wrong magnetic order, or give one to a crystal that really has none."], "caution": "Some of these results are doubtful; see the notes after them.", "values": {"electron_mass_mₑ": null, "hole_mass_mₑ": null}, "structure": {"cell": {"a": 10.054, "b": 5.785, "c": 9.126, "beta": 91.18}, "sites": [["Mn", "2a", 0, 0, 0], ["Mn", "4b", 0.0867, 0.2519, 0.496], ["Cr", "2a", 0.3395, 0, 0.4953], ["Cr", "4b", 0.2534, 0.2552, 0.9932], ["Sb", "2a", 0.5021, 0, 0.2172], ["Sb", "2a", 0.8371, 0, 0.7165], ["O", "2a", 0.0059, 0, 0.6073], ["O", "2a", 0.1645, 0, 0.3985], ["O", "2a", 0.1682, 0, 0.9082], ["O", "2a", 0.3343, 0, 0.1104], ["O", "2a", 0.511, 0, 0.6003], ["O", "2a", 0.6523, 0, 0.3752], ["O", "2a", 0.6905, 0, 0.8662], ["O", "2a", 0.8406, 0, 0.1019], ["O", "4b", 0.0863, 0.2492, 0.1081], ["O", "4b", 0.2521, 0.2469, 0.6092], ["O", "4b", 0.4133, 0.2819, 0.8732], ["O", "4b", 0.4348, 0.2243, 0.3712]], "relaxed_in": "r²SCAN+U (U = 1.7 eV on Mn and 1 eV on Cr)", "starting_structure": "a calculated one from the Materials Project"}, "ground_state": {"method": "r²SCAN+U", "program": "dft", "energy_above_hull_meV_per_atom": 88, "magnetic_order": "ferromagnetic", "kind_of_order_is_decided_in_this_method": false}, "notes_on_the_results": {"notes": ["Electrons, whose edge lies at Γ: 2.00 mₑ along b, 3.10 along a and 470 along c, with a harmonic mean of 3.64. Their density-of-states mass, that of one band with both spins which would hold as many carriers as all their valleys do, is 2.86 mₑ. At the edge's own wavevector, the next band of its spin lies 1.60 eV higher. Among the states within 0.1 eV of the edge, that vertical distance falls to about 1.24 eV. The other spin's edge lies about 1.99 eV higher.", "Holes, whose edge lies at the zone-boundary point k = (0.5, 0.5, 0): 2.40 mₑ along b, 2.46 along a and 39.4 along c, with a harmonic mean of 3.53. Their density-of-states mass, that of one band with both spins which would hold as many carriers as all their valleys do, is 4.59 mₑ. At the edge's own wavevector, the next band of its spin lies 0.18 eV lower. Among the states within 0.1 eV of the edge, that vertical distance falls to about 0.05 eV. The other spin's edge lies about 1.35 eV lower.", "With a gap under 0.1 eV the masses are unsure, since a slight error in the levels could close it, or change a light mass greatly.", "The remaining notes are on the crystal's structure and ground state.", "The magnetic order is undecided, since the lowest states are too close to rank with confidence."]}, "run_times": {"this_property": ["r²SCAN+U single point with band energies, 5 runs (24 atoms, 384 k-points, spin-polarised): from 90 s (bands at 60 k-points) to 3.2 min (bands at 320 k-points) on 16 vCPUs (AMD EPYC), summing to 13 min.", "BoltzTraP2, band interpolation and Boltzmann transport (24 atoms, 7 bands, 541 irreducible k-points): 9 s on 4 vCPUs (AMD EPYC).", "Together these used 3.5 vCPU-hours."]}}